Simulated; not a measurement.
{"formula": "Ta5Nb4Al", "space_group": "C2/m", "property": "Bader charges", "method": {"name": "r²SCAN, with Bader's analysis of the density", "program": "our DFT code", "known_error": "In our tests on over 100 crystals, our DFT code's and VASP's mean charges of an element differed by 0.01 e in the median, and by about 0.3 e at most, in perchlorates, where our DFT code's match a calculation with all the electrons."}, "notes": ["Sites are numbered by element in the order of the structure's list, and are given only where an element's atoms differ by 0.05 e or more.", "A Bader charge is not an oxidation state: in a salt it's usually smaller, and in an alloy it also counts how the atoms share the space.", "Our own script averages the atoms' charges, and gives any maximum of the density on a bond between two like atoms of a non-metal or metalloid to those atoms.", "Electrons between the atoms, as in an electride, count as an atom's unless the density has a maximum there.", "The values leave out spin–orbit coupling."], "structure": {"cell": {"a": 13.794, "b": 4.611, "c": 5.633, "beta": 97.38}, "sites": [["Ta", "2a", 0, 0, 0], ["Ta", "4i", 0.2026, 0, 0.9018], ["Ta", "4i", 0.4009, 0, 0.2829], ["Nb", "4i", 0.199, 0, 0.4006], ["Nb", "4i", 0.402, 0, 0.786], ["Al", "2c", 0, 0, 0.5]], "relaxed_in": "r²SCAN", "starting_structure": "a calculated one from the Alexandria database"}, "values": {"mean_charges_e": {"Ta": -0.08, "Nb": 0.11, "Al": -0.06}, "charges_of_unlike_sites_e": {"Ta1": -0.03, "Ta2": -0.12, "Ta3": -0.07, "Nb1": 0.17, "Nb2": 0.05}, "mean_basin_volumes_Å3": {"Ta": 18.8, "Nb": 17.2, "Al": 14.9}}, "ground_state": {"method": "r²SCAN", "program": "our DFT code", "energy_above_hull_meV_per_atom": 56, "magnetic_order": "none"}, "run_times": {"this_property": ["Our DFT code, r²SCAN single point with Bader charges (10 atoms, 576 k-points): 22 s on 16 vCPUs (AMD EPYC)."]}}